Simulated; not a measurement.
{"formula": "Cd4Al6PoO12", "space_group": "I-43m", "property": "electric field gradients and quadrupole couplings", "method": {"name": "r²SCAN", "program": "dft", "known_error": "In our tests on 74 crystals, 83 quadrupole couplings of various elements lay typically 10% from the measured ones, and within 25% four times in five, though small ones can be far off."}, "notes": ["The gradients are for atoms at rest. Vzz is the tensor's principal value of largest size. A coupling is the size of eQVzz/h, for the isotope's tabulated quadrupole moment Q (Stone, IAEA, INDC(NDS)-0833, 2021).", "Spin–orbit coupling is left out, which can move the gradients at and beside Po. In our tests it moved some heavy elements' by next to nothing, and Bi's in Bi₂Se₃ by over half.", "The remaining notes are on the crystal's structure and ground state.", "Nearly all the compounds of Po from which the hull is built are copies of like elements' compounds, so a missing competing phase is likelier than usual.", "Without spin–orbit coupling, the gap in r²SCAN of a compound of Pb, Bi or Po can be far wider than the real one, as it is in PbTe and Bi₂Te₃.", "With spin–orbit coupling a gap in r²SCAN is usually too narrow, so it needn't be nearer the real one than the gap without."], "structure": {"cell": {"a": 9.012}, "sites": [["Cd", "8c", 0.184, 0.184, 0.184], ["Al", "12d", 0.25, 0.5, 0], ["Po", "2a", 0, 0, 0], ["O", "24g", 0.1444, 0.1444, 0.423]], "relaxed_in": "r²SCAN", "starting_structure": "a guess, made by putting other elements into another crystal's structure, with its cell estimated from like compounds, by learned potentials and a fit to DFT's volumes"}, "values": {"sites": {"Cd": {"Vzz_1e21_V_per_m2": 0.78, "asymmetry": 0.0}, "Al": {"Vzz_1e21_V_per_m2": 0.61, "asymmetry": 0.0, "Vzz_axis": "along ⟨100⟩", "isotope": "27Al", "quadrupole_coupling_size_MHz": 2.16, "highest_NQR_line_MHz": 0.647}, "Po": {"Vzz_1e21_V_per_m2": 0.0}, "O": {"Vzz_1e21_V_per_m2": -4.29, "asymmetry": 0.37, "isotope": "17O", "quadrupole_coupling_size_MHz": 2.65, "highest_NQR_line_MHz": 0.776}}}, "ground_state": {"method": "r²SCAN", "program": "dft", "energy_above_hull_meV_per_atom": 0, "magnetic_order": "none"}, "notes_on_the_results": {"notes": ["Among the atoms of Al, Vzz lies along 3 different directions.", "By Löwdin's projections, Al's p orbital along the axis of Vzz holds 0.39 electrons, and the two across it 0.42 each on average. These counts move charge from anions to cations, so they compare only between sites with like neighbours, and to about 0.03 electron. In our tests an imbalance of under 0.2 electron followed the gradient poorly."]}, "run_times": {"this_property": ["r²SCAN single point with electric field gradients (23 atoms, 5×5×5 k-mesh): 19 s on 4 vCPUs (Intel Xeon).", "r²SCAN single point (23 atoms, 5×5×5 k-mesh): 52 s on 4 vCPUs (Intel Xeon).", "Together these used 4.7 vCPU-minutes."]}}